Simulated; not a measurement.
{"formula": "GaGeMoO6", "space_group": "P4_2nm", "property": "band gap", "method": {"name": "HSE06, without phonons or spin–orbit coupling", "program": "dft", "known_error": "In our one test on a magnet of a 4d or 5d metal HSE06's gap was about 2 eV wider than the measured one, and in 44 magnetic insulators of 3d metals it missed by 0.7 eV on average."}, "notes": ["Those differ slightly, which adds to the error of any difference between the runs, and can by itself fail a check.", "HSE06's band edges were sought on its k-mesh, at points where the ground state's bands lie at or near their edges, and where its own levels pointed to a narrower gap. So a place that symmetry doesn't fix is usually taken from those bands, and is only rough.", "An atomic sphere holds only a third to three quarters of a 4d or 5d ion's spin.", "Coordinates of k are in the reciprocal axes of the conventional cell.", "The remaining notes are on the crystal's structure and ground state.", "The gap in r²SCAN+U may be too narrow, but a U on Mo or W can also open a gap in a crystal that is really a metal.", "r²SCAN+U can choose the wrong magnetic order, or give one to a crystal that really has none.", "A U can give moments to a compound with one d electron that really has none, as it does the metal SrVO₃, and VO₂, whose ions really pair."], "caution": "Some of these results are doubtful; see the notes after them.", "values": {"band_gap_eV": 2.41, "gap_type": "indirect", "valence_top_at": "X", "conduction_bottom_at": "near k = (0.36, 0.36, 0.03)", "least_direct_gap_eV": 2.45, "least_direct_gap_at": "near k = (0.31, 0.31, 0)", "sizes_of_the_largest_moments_within_atomic_spheres_μB": {"Mo": 0.54}}, "structure": {"cell": {"a": 4.493, "c": 9.019}, "sites": [["Ga", "2a", 0, 0, 0], ["Ge", "2a", 0, 0, 0.3344], ["Mo", "2a", 0, 0, 0.6669], ["O", "4c", 0.1924, 0.1924, 0.4959], ["O", "4c", 0.1955, 0.1955, 0.1739], ["O", "4c", 0.203, 0.203, 0.8348]], "relaxed_in": "r²SCAN+U (U = 2.7 eV on Mo)", "starting_structure": "a calculated one from the Alexandria database"}, "ground_state": {"method": "r²SCAN+U", "program": "dft", "energy_above_hull_meV_per_atom": 6, "band_gap_eV": 2.09, "magnetic_order": "antiferromagnetic"}, "notes_on_the_results": {"notes": ["HSE06 can hold up moments and open a false gap in a compound of a 4d or 5d metal that is really a metal, as many ruthenates and molybdates are."]}, "run_times": {"this_property": ["HSE06 single point with band energies (18 atoms, 75 k-points, bands at 9 k-points, spin-polarised): 99 s on 16 vCPUs (AMD EPYC).", "PBEsol+U single point, 2 runs (18 atoms, 16 k-points, spin-polarised): 10 to 13 s each on 4 vCPUs (AMD EPYC).", "PBEsol+U search for the lowest filling of the orbitals (18 atoms, 16 k-points, spin-polarised, light settings): 32 s on 4 vCPUs (AMD EPYC).", "HSE06 single point with band energies (18 atoms, 75 k-points, bands at 12 k-points, spin-polarised): 7.0 min on 16 vCPUs (AMD EPYC).", "Together these used 2.4 vCPU-hours."]}}